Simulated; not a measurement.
{"formula": "Pt12ZnSn3", "space_group": "P4/mmm", "property": "optical response and colour of a metal", "method": {"name": "r²SCAN", "program": "dft", "known_error": "In our tests on 21 metals, its reflectance near 633 nm missed the measured one by 4 percentage points in the median, but by 19 to 28 in copper, TiN and AuAl₂, and in an earlier test by 38 in VN."}, "notes": ["The spectrum is that of independent particles, without local fields or spin–orbit coupling. The free electrons' damping isn't calculated, but taken as 0.1 eV. The transitions between bands are smeared by 0.1 eV, and their lifetimes, which would smooth peaks and dips, are left out.", "A reflectance is a flat surface's at normal incidence, and the colour is that of its mirror reflection in daylight. They and ε are means over polarisations. The film is free-standing and has that mean ε, and the sunlight is AM1.5G. The sphere is far smaller than the wavelength, and a value for a range is a mean over photon energy.", "The lowest plasmon is taken as the first energy at which ε₁ rises through zero with an ε₂ under 2, or under 5 if that zero is sharp. The strongest peak of energy loss can lie far higher. Over 8 eV ε₁ often grazes zero, so the plasmon can be many eV wide, and another zero could have counted. Its energy hasn't been tested against measurement."], "values": {"unscreened_plasma_energy_of_free_electrons_eV": 2.23, "least_unscreened_plasma_energy_over_polarisations_eV": 1.38, "polarisation_of_plasmon_and_onset": "across c", "lowest_plasmon_eV": 22.43, "interband_onset_eV": null, "reflectance_percent": {"450 nm": 61, "550 nm": 63, "633 nm": 63, "650 nm": 63}, "permittivity_at_633_nm": {"ε1": 7.5, "ε2": 43}, "interband_ε2": {"0.5 eV": 28, "0.75 eV": 21, "1 eV": 28, "1.25 eV": 35, "1.5 eV": 42, "2 eV": 42, "3 eV": 18, "5 eV": 7.3}, "colour_CIELAB": {"L*": 84, "a*": -2, "b*": 2, "C*": 3}, "sunlight_absorbed_by_an_opaque_piece_percent": 40, "daylight_through_a_10_nm_film_percent": 11, "width_of_hyperbolic_range_eV": 0.0, "absorption_of_a_small_sphere_in_water_um2_per_um3": {"400 to 700 nm": 10, "700 to 1350 nm": 2.3}, "mean_interband_ε2_from_800_to_2500_nm": 30}, "structure": {"cell": {"a": 3.992, "c": 15.975}, "sites": [["Pt", "1a", 0, 0, 0], ["Pt", "1b", 0, 0, 0.5], ["Pt", "2g", 0, 0, 0.2474], ["Pt", "4i", 0, 0.5, 0.1181], ["Pt", "4i", 0, 0.5, 0.3729], ["Zn", "1c", 0.5, 0.5, 0], ["Sn", "1d", 0.5, 0.5, 0.5], ["Sn", "2h", 0.5, 0.5, 0.2418]], "relaxed_in": "r²SCAN", "starting_structure": "a calculated one from the Alexandria database"}, "ground_state": {"method": "r²SCAN", "program": "dft", "energy_above_hull_meV_per_atom": 0, "magnetic_order": "none"}, "notes_on_the_results": {"notes": ["The free electrons' plasma energy is 2.23 eV (2.6 across c and 1.4 along c). The plasmon is given for light polarised across c, where the crystal conducts best. That polarisation's ε₁ first rises through zero at 0.42 eV, but with an ε₂ of 40 that is too damped to count as a plasmon. The lowest zero that is sharp, or has little loss, is the plasmon at 22.43 eV.", "Up to 8 eV, the mean ε₂ of the transitions between bands has a local peak of 43 at 1.8 eV. For light polarised across c, the ε₂ of the transitions between bands is already over 1 at 0.3 eV, the lowest energy that is looked at, so no onset is given. A clear window, in which it stays under 1 just above the plasmon, is looked for only where the plasmon lies under 5 eV.", "At 633 nm, depending on the polarisation, it reflects 62% across c and 65% along c, a contrast of 3 points.", "The absorption of a small sphere of it in water has no strong, clear peak between 0.5 and 5 eV, but rises to 67 μm² per μm³ by 5 eV. The sphere's plasmon needs ε₁ near −3.5 and a small ε₂.", "From 6.88 eV to 7.19 eV, ε₁ is negative for one polarisation and positive for another, and that is the widest of several such stretches. But to count as hyperbolic it has to be larger in size than ε₂ in both, and no such range is 0.05 eV wide. Within that stretch it comes nearest at 6.93 eV, where ε is 0.08 + 6.4i across c and −0.08 + 6.6i along c.", "The remaining notes are on the crystal's structure and ground state.", "Spin–orbit coupling takes the ground state's density of states at the Fermi level from 0.47 to 0.37 per eV per atom."]}, "run_times": {"this_property": ["r²SCAN single point with independent-particle optics (16 atoms, 256 k-points, 128-point k-mesh for the optics, 274 bands, k·p interpolation between the k-points): 2.8 min on 4 vCPUs (AMD EPYC)."]}}